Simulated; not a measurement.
{"formula": "CrU2N3", "space_group": "Immm", "property": "band gap", "method": {"name": "HSE06, without phonons or spin–orbit coupling", "program": "dft", "known_error": "In our tests HSE06 left no gap in two magnets that are measured to have one of about 1 eV or more."}, "notes": ["The calculation keeps the crystal's symmetry, so it could miss a gap that needs orbitals or charges to order, or atoms to pair.", "The remaining notes are on the crystal's structure and ground state.", "A partly filled 5f shell has several states in r²SCAN, and a calculation can end in one that is up to 0.1 eV per atom above the lowest, with another gap and another ranking of the magnetic orders. In our tests, r²SCAN's volumes for metals with moments on uranium ran from 4% too small to 7% too large. In our tests against measurement, r²SCAN bound U₂N₃ too strongly, by 0.12 to 0.15 eV per atom, though it had UN's formation energy right.", "DFT can miss strong correlation in the 5f bands of uranium, so the real states at the Fermi level may be quite different.", "r²SCAN can give a metal moments that are too large, or that the real one lacks, and can choose the wrong order.", "r²SCAN puts the magnetic metals Cr, Fe and Co too low in energy beside many of their compounds, so this crystal's energy above the hull may be too high."], "caution": "The crystal's structure or ground state is in some doubt; see the notes after the results.", "values": {"band_gap_eV": 0.0}, "structure": {"cell": {"a": 3.329, "b": 3.798, "c": 12.313}, "sites": [["Cr", "2a", 0, 0, 0], ["U", "4i", 0, 0, 0.3536], ["N", "2d", 0.5, 0, 0.5], ["N", "4i", 0, 0, 0.168]], "relaxed_in": "r²SCAN", "starting_structure": "a calculated one from the Materials Project"}, "ground_state": {"method": "r²SCAN", "program": "dft", "energy_above_hull_meV_per_atom": 27, "band_gap_eV": 0.0, "band_gap_with_spin_orbit_eV": 0.0, "magnetic_order": "antiferromagnetic", "kind_of_order_is_decided_in_this_method": false}, "notes_on_the_results": {"notes": ["The remaining notes are on the crystal's structure and ground state.", "The ground state's moments on uranium are the spins alone, without the orbital moments that spin–orbit coupling brings. The real moments on uranium, and their order, may be quite different, and in many such metals they vanish.", "The magnetic order is undecided, since the lowest states are too close to rank with confidence.", "In its magnetic order, a distortion strains the crystal by up to 0.6% and shifts atoms by up to 0.05 Å, which is averaged out in the structure that is given."]}, "run_times": {"this_property": ["HSE06 single point with band energies, 3 runs (12 atoms, 108 k-points, bands at 16 k-points, spin-polarised): 20 to 32 min each on 16 vCPUs (AMD EPYC), summing to 73 min.", "PBEsol+U single point, 3 runs (12 atoms, 20 k-points, spin-polarised): 8 to 28 s each on 4 vCPUs (AMD EPYC), summing to 45 s.", "PBEsol+U search for the lowest filling of the orbitals (12 atoms, 20 k-points, spin-polarised, light settings): 62 s on 4 vCPUs (AMD EPYC).", "Together these used 20 vCPU-hours."]}}